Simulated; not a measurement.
{"step": "Ru(C6H6)* → Ru* + C6H6*", "covered_by": "Al*, 10 in the cell, or 9.3 a nm²", "abbreviations": {"C6H6": "benzene, C6H6"}, "face": "RuAl(100)", "about": "Part of a network of reactions for the thermal atomic layer deposition of RuAl on itself. The slab was cut from the crystal at rev-vdW-DF2's lattice (a = 2.993 Å), and is 8.8 Å thick, with its lowest 57% of atoms held and Al outermost. In rev-vdW-DF2 it had the lowest surface energy of 8 endings of 5 low-index faces that aren't polar, each in its smallest cell, at chemical potentials midway between those of the film's equilibria with its two neighbouring solids. In rev-vdW-DF2's tests of this slab with Cl, CO and an adatom, a finer k-mesh than the energies' moved an energy of adsorption by up to 0.02 eV (0.9%), a wider cell (where the site was the same) by 0.02 eV (0.9%), and more held layers by 0.02 eV (1.2%), where the percentages are of those energies' mean size.", "method": "Plane-wave PAW DFT in our DFT code. rev-vdW-DF2 made the structures and vibrations, from starts that learned potentials proposed, and r²SCAN+rVV10, optB88-vdW and RPBE are single points on those structures. optB88-vdW is close kin to rev-vdW-DF2, so their agreement shows little. RPBE has no dispersion, so it binds large fragments too weakly, to the slab and to each other. A star marks what is adsorbed. Energies are electronic, with no zero-point energy unless they say so. PET-MAD ran with D3 dispersion. The slab is Al48Ru36, with its lowest 48 atoms held, in a cell of 1.07 nm² by 27.5 Å, with a dipole correction. Its k-mesh is 2×2 shifted for structures and 3×3 for energies, which are extrapolated from a Gaussian smearing of 0.2 eV. Each energy had a search for lower electronic states. rev-vdW-DF2's also tested for a magnet, and the other methods have spin only where it found one. In a bond or a structure the slab's atoms are marked (s) and the layer's (l), and z is from the slab's highest atom under the layer alone. Atoms count as bonded within 1.22 times the sum of their covalent radii plus 0.1 Å, and hollows of different stacking aren't told apart. Wavenumbers are with the slab held still, so by the reduced mass the stretch of a bond to one of its atoms is too low, by up to about half where that atom is much the lighter. The layer is held still too, so the stretch of a heavy atom's bond to one of its light atoms can be several times too low. The layer serves as the surface. Its atoms stay near their places in the lowest arrangement found in which all touch the slab, and none of the slab's moves by over about 1.8 Å. Each energy is taken against that layer alone. Whatever the equation names is added to the whole layer. Whether such a layer would form, or last at a process's temperature, isn't tested here. Each reactant and product is at its lowest found, in a cell of its own with the whole layer.", "the_layer_alone_in_rev-vdW-DF2": {"copies_by_their_bonds": {"Al to 4 Al": 10}, "contacts_of_bonding_length_between_copies": {"Al–Al": 17}}, "search": "The learned potential PET-MAD began 64 scans, and refined the lowest. DFT tried 3 of its lowest paths, and a lower one may exist. Moves between sites are taken to be faster than the step.", "known_errors": ["Against 15 barriers of small molecules on Ru, Rh, Ir and NiAl, derived from measurements (three are those of functionals that match molecular beams, one of them RPBE), the mean absolute error was 0.41 eV (46% of the mean size) in rev-vdW-DF2, 0.50 (55%) in r²SCAN+rVV10, 0.35 (39%) in optB88-vdW and 0.16 (18%) in RPBE. On average rev-vdW-DF2 put the 7 from the gas 0.56 eV (77%) too low, the 5 splittings on the surface 0.29 eV (31%) too low and the 3 recombinations 0.28 eV (22%) too high. In rev-vdW-DF2, 29 differences between them of over 0.2 eV (0.87 on average) were 58% off, and 86% had the right sign. So rev-vdW-DF2 missed our pass mark (0.2 eV and 25%, with differences under 50% off and 85% right in sign). RPBE met it. Trends between faces are barely tested. No measured case had a halogen, a precursor or a large ligand, or was on Mo or a silicide.", "In all 26 whole reactions that were checked against tabulated enthalpies (of metal halides, carbonyls and RuO₄), all four methods put the way from the gaseous precursor to the film too far uphill, by a mean 1.6 to 1.9 eV a molecule (47% to 57% of the mean size). Their spread doesn't show this error, and how it's shared among the steps is unknown.", "That check is of clean faces. Among spectators only two values were checked, water's binding among O on Ru and CO's barrier to burning among O on Rh (with 0.44 of a layer, against the measured 0.5), and the mean absolute error was 0.18 eV (20% of the mean size) in rev-vdW-DF2, 0.33 (37%) in r²SCAN+rVV10, 0.18 (21%) in optB88-vdW and 0.27 (30%) in RPBE. These are too few for a pass.", "A lower arrangement may exist. A fragment that is no step's reactant has seldom had such a start.", "Of 161 random states and tops on covered faces, a search twice as long from another seed found one lower by over 0.1 eV for 29 (18%), by 1.12 eV at most, and only a higher one for 25. It found one for 1 of the 2 that had none.", "In 14 random cases with no spin in the narrower cells, VASP's r²SCAN+rVV10 gave the saddles' heights over their two ends within 0.008 eV of this program's on average (1.0% of their mean size), and 0.04 eV at worst."], "outcome": "On the lowest proposed path DFT couldn't converge this step's saddle, so the barrier is only an estimate, which may be too high or too low. The top is no stationary point: DFT relaxed it with its reacting coordinates held where PET-MAD's path was highest, and with springs on any other bond within the adsorbate that was about to part. ", "reaction_energy_eV": {"covered": {"rev-vdW-DF2": 0.82, "r²SCAN+rVV10": 1.38, "optB88-vdW": 0.61, "RPBE": 0.65, "range": "0.77 eV, 89% of their mean size (0.77 eV without RPBE)", "signs": "agree"}, "clean": {"rev-vdW-DF2": 1.19, "r²SCAN+rVV10": 1.58, "optB88-vdW": 1.01, "RPBE": 1.22}}, "in_rev-vdW-DF2": {"apart": {"Ru(C6H6)*": "Ru to 5 Al", "Ru*": "Ru to 7 Al and 1 Ru", "C6H6*": "no bond to the slab"}, "at_the_top": {"bonds_to_the_slab_Å": {"Ru1–Al(l)": [2.4, 2.4, 2.42, 2.42], "Ru1–Al(s)": [2.56]}, "own_bonds_Å": {"C2–C4": 1.4, "C4–C6": 1.4, "C6–C8": 1.4, "C8–C10": 1.4, "C2–C12": 1.4, "C10–C12": 1.4}, "bader_charge_e": -2.85, "bader_charges_e": {"Ru1": -2.81, "C2": -0.04, "C4": -0.01, "C6": -0.03, "C8": -0.06, "C10": -0.02, "C12": -0.06}, "work_function_eV": {"the_layer_alone": 4.19, "with_it": 3.96}, "wavenumbers_cm-1": "27 32 37 66 92 95 162 168 177 381 385 598 599 676 692 833 847 950 952 980 985 997 1027 1034 1144 1161 1162 1336 1338 1461 1465 1571 1574 3060 3069 3072 3083 3085 3091"}}, "notes": ["C6H6* is bound differently on the clean face (C to 1 Al (×2)), so the two faces' values are of unlike states.", "The clean face's top is no saddle."], "run_times": ["a search for a fragment's layers with the learned potential PET-MAD (108 atoms): 731 s on 16 vCPUs (AMD EPYC).", "anneals by molecular dynamics, and relaxations with a learned potential, and not DFT (94 atoms): 96 s on one shared H100.", "relaxations with a learned potential, and not DFT (94 atoms): 1 s on one shared H100.", "rev-vdW-DF2 relaxation of a slab in our DFT code, 5 runs (94 atoms): 45 to 112 s each on 16 vCPUs (AMD EPYC, Intel Xeon).", "rev-vdW-DF2 single point on a slab in our DFT code, with a search for lower electronic states, 4 runs (94 to 107 atoms): 30 to 567 s each on 16 vCPUs (AMD EPYC, Intel Xeon).", "a search for a fragment's poses with the learned potential PET-MAD (107 atoms): 954 s on 16 vCPUs (Intel Xeon).", "a search for a step's saddles with the learned potential PET-MAD (107 atoms): 3,598 s on 16 vCPUs (AMD EPYC).", "rev-vdW-DF2 search for a saddle and its ends in our DFT code, with the learned potential PET-MAD choosing the steps (107 atoms): 1,703 s on 16 vCPUs (Intel Xeon).", "r²SCAN+rVV10 single point on a slab in our DFT code, with a search for lower electronic states, 2 runs (94 to 107 atoms): 227 to 268 s each on 16 vCPUs (Intel Xeon).", "optB88-vdW single point on a slab in our DFT code, with a search for lower electronic states, 2 runs (94 to 107 atoms): 35 to 56 s each on 16 vCPUs (AMD EPYC).", "RPBE single point on a slab in our DFT code, with a search for lower electronic states, 2 runs (94 to 107 atoms): 41 to 58 s each on 16 vCPUs (AMD EPYC, Intel Xeon).", "rev-vdW-DF2 force constants of an adsorbate by finite differences in our DFT code, 3 runs (107 atoms): 362 to 1,180 s each on 16 vCPUs (AMD EPYC, Intel Xeon)."]}